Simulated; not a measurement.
{"formula": "MgHfTeO6", "space_group": "P-31c", "property": "effective masses", "method": {"name": "r²SCAN without spin–orbit coupling or phonons, as the bare bands' conductivity masses, averaged over each edge's carriers at 300 K", "program": "The DFT code and BoltzTraP2 26.3.1", "known_error": "We have no test on bands as narrow as its holes', whose masses depend strongly on the functional, and whose real carriers often hop as small polarons, while in our tests the electrons' masses of 12 semiconductors were 8% off HSE06's."}, "notes": ["A carrier's mass is the harmonic mean over directions.", "The distance to the next band is the least at one k-point, among the states within 0.1 eV of the edge.", "Coordinates of k are in the reciprocal axes of the conventional cell.", "The remaining notes are on the crystal's structure and ground state.", "The gap in r²SCAN is typically 20 to 30% too narrow, by our tests."], "caution": "Some of these results are doubtful; see the notes after them.", "structure": {"cell": {"a": 5.253, "c": 8.971}, "sites": [["Mg", "2b", 0, 0, 0], ["Hf", "2c", "1/3", "2/3", 0.25], ["Te", "2d", "2/3", "1/3", 0.25], ["O", "12i", 0.0227, 0.3619, 0.6323]], "relaxed_in": "r²SCAN", "starting_structure": "a calculated one from the Alexandria database"}, "values": {"electron_mass_mₑ": 0.61, "electron_masses_by_direction_mₑ": {"in the ab plane": 0.51, "along c": 0.97}, "electron_density_of_states_mass_mₑ": 0.6, "effective_density_of_conduction_states_at_300_K_per_cm3": 1.2e+19, "conduction_bottom_at": "Γ", "distance_to_the_next_conduction_band_eV": 0.26, "hole_mass_mₑ": 4.2, "hole_masses_by_direction_mₑ": {"in the ab plane": 9.9, "along c": 2.0}, "hole_density_of_states_mass_mₑ": 16, "effective_density_of_valence_states_at_300_K_per_cm3": 1.6e+21, "valence_top_at": "near k = (0.48, −0.24, 0.34)", "distance_to_the_next_valence_band_eV": 0.0}, "ground_state": {"method": "r²SCAN", "program": "dft", "energy_above_hull_meV_per_atom": 103, "magnetic_order": "none"}, "notes_on_the_results": {"notes": ["HSE06 puts the valence top at Γ, so the holes' masses may differ from these."]}, "run_times": {"this_property": ["r²SCAN single point with band energies, 2 runs (18 atoms, 48 k-points): 5 s (bands at 1 k-point) and 11 s (bands at 40 k-points) on 4 vCPUs (AMD EPYC).", "r²SCAN single point with band energies, 4 runs (18 atoms, 48 k-points): from 13 s (bands at 254 k-points) to 27 s (bands at 320 k-points) on 16 vCPUs (AMD EPYC), summing to 73 s.", "BoltzTraP2, band interpolation and Boltzmann transport (18 atoms, 7 bands, 511 irreducible k-points): 9 s on 4 vCPUs (Intel Xeon).", "Together these used 21 vCPU-minutes."]}}